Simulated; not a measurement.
{"reaction": "InH2(OMe) → InH2 + OMe", "what": "Loss of OMe from dihydrido(methoxo)indium as a radical, in the gas", "ligands": {"OMe": "methoxo"}, "about": "Each species is calculated as one uncharged molecule in vacuum, in its lowest form found, whatever its form in a real solid, liquid or vapour. Molecules are chosen to fill series, and some have never been made.", "series": ["Loss of OMe from MH2(OMe) as a radical, in the gas", "Loss of X from InH2X as a radical, in the gas", "Loss of OMe from In(OMe)Z2 as a radical, in the gas"], "method": {"program": "The DFT code, in Gaussian basis sets, with all electrons and scalar relativity (X2C).", "structures": "Shapes, conformers and spins were searched with the learned potential OrbMol-v2. The lowest few of each spin were then relaxed in PBE0-D3(BJ), which also gave the harmonic vibrations. That used x2c-TZVPPall on C and H, and the energies' basis on other atoms.", "energies": "Single points on those structures, each with a search for lower electronic states, in x2c-TZVPPall (quadruple zeta from K on) with added diffuse functions, and with no counterpoise correction. Open shells are unrestricted, and so is a singlet where that lowers it. Each species has the spin that is lowest in ωB97M-V, which is the main method. ωB97M(2) is a double hybrid.", "CCSD(T)": "On restricted Hartree–Fock orbitals, in x2c-TZVPPall, plus MP2's change on going to x2c-QZVPPall with added diffuse functions. Hf to Hg instead have cc-pwCVTZ-PP and cc-pwCVQZ-PP, with core potentials. The valence is correlated, with any shells just under it, and the rest is frozen. It isn't extrapolated to a complete basis.", "thermal_terms": "An ideal gas at 1 bar, of rigid rotors with PBE0-D3(BJ)'s unscaled harmonic vibrations. The entropy of modes under about 100 cm⁻¹ is damped by Grimme's formula. Only one conformer counts, so entropies and free energies of floppy molecules are rough. All the methods share these terms, and the spin–orbit shift.", "charges_and_bond_orders": "Intrinsic charges and spin populations come from the DFT code's own form of intrinsic atomic orbitals, and bond orders are Wiberg–Mayer indices in similar orbitals.", "spin_orbit_coupling": "Its shift is that of self-consistent two-component PBE0, in a triple-zeta basis with spin–orbit core potentials on heavy atoms. A light degenerate radical has its first-order lowering instead, and a free F, Cl or Br atom has its hydride's shift plus that lowering (an atom's from the DFT code's built-in PBE atom)."}, "check_against_measurements": "This reaction counts as unchecked, as the check had too few cases like it. On 36 measured main-group bond enthalpies (nearly all to H, halogens or alkyls, and none of them to Ga or In), ωB97M-V is off by a mean of 10 kJ/mol (3.1%), and passes the marks that were set beforehand.", "check_of_the_search": "Of 139 random reactions that were searched again, with 2.5 times the effort and other random starts, 0 of 263 species and 2 of 32 saddles came out over 4 kJ/mol lower. The largest fall in a barrier was 41 kJ/mol (13%). The reaction enthalpies moved by a mean of 0.1 kJ/mol (0.04%). That leaves out 1 whose repeat hadn't ended.", "products_less_reactants": {"enthalpy_at_298_K_kJ_per_mol": {"ωB97M-V": 322.6, "PBE0-D3(BJ)": 306.1, "r²SCAN-D4": 304.8, "ωB97M(2)": 331.6, "CCSD(T)": 332.9}, "agreement": "The 5 values agree on its sign. They span 28 kJ/mol, or 9% of ωB97M-V's.", "its_parts_kJ_per_mol": {"ωB97M-V electronic energy": 339.8, "spin–orbit shift": -1.1, "PBE0-D3(BJ) zero-point energy": -20.0, "heating to 298 K": 3.9}, "PBE0-D3(BJ)_entropy_at_298_K_J_per_mol_K": 150, "ωB97M-V_Gibbs_energy_at_1_bar_kJ_per_mol": {"298 K": 278, "500 K": 247, "700 K": 217}, "D3(BJ)_dispersion's_part_of_PBE0's_value_kJ_per_mol": 4.6}, "the_broken_bond_in_PBE0-D3(BJ)": {"ligand": "OMe", "distances_Å": {"In–O": 1.988}, "bond_order": 0.8, "relaxed_force_constant_N_per_m": 291, "ligand's_intrinsic_charge_e": -0.5, "ligand's_Bader_charge_e": -0.66, "electronic_energy_to_part_the_unrelaxed_fragments_kJ_per_mol": 336, "their_relaxation_afterwards_kJ_per_mol": {"the rest": -9, "the ligand": -5}}, "ceilings_on_the_rate": {"method": "A rough ceiling, as no path was searched: the equilibrium constant, times the rate at which the two products would rejoin if every collision of hard spheres 5 Å across did so, and at most kT/h. A barrier to rejoining, a change of spin or the need to line up makes the real rate lower, perhaps by powers of ten. It's the forward rate alone, in the high-pressure limit, so a small molecule at a reactor's pressure can be far slower, and a surface far faster. The rates aren't checked against measurements, and an error of 10 kJ/mol changes one 8-fold at 300 °C. The methods share their entropies, whose error can be tenfold too, and isn't in the spread.", "200 °C": {"log10_of_the_rate_per_s": {"ωB97M-V": -17.8, "PBE0-D3(BJ)": -16.0, "r²SCAN-D4": -15.9, "ωB97M(2)": -18.8, "CCSD(T)": -19.0}, "spread_across_methods_in_powers_of_ten": 3.1, "in_ωB97M-V": {"set_by": "the products' parting", "ΔH_kJ_per_mol": 322, "log10_of_the_prefactor_of_exp(−ΔH/RT)_per_s": 17.7}}, "300 °C": {"log10_of_the_rate_per_s": {"ωB97M-V": -11.6, "PBE0-D3(BJ)": -10.1, "r²SCAN-D4": -10.0, "ωB97M(2)": -12.5, "CCSD(T)": -12.6}, "spread_across_methods_in_powers_of_ten": 2.6, "in_ωB97M-V": {"set_by": "the products' parting", "ΔH_kJ_per_mol": 321, "log10_of_the_prefactor_of_exp(−ΔH/RT)_per_s": 17.6}}, "400 °C": {"log10_of_the_rate_per_s": {"ωB97M-V": -7.3, "PBE0-D3(BJ)": -6.0, "r²SCAN-D4": -5.9, "ωB97M(2)": -8.0, "CCSD(T)": -8.1}, "spread_across_methods_in_powers_of_ten": 2.2, "in_ωB97M-V": {"set_by": "the products' parting", "ΔH_kJ_per_mol": 320, "log10_of_the_prefactor_of_exp(−ΔH/RT)_per_s": 17.5}}}, "species": [{"species": "InH2(OMe)", "name": "dihydrido(methoxo)indium", "formula": "CH5InO", "spin": "singlet", "starts_relaxed": {"by the learned potential": 24, "by DFT, until clearly higher": 3}, "in_PBE0-D3(BJ)": {"bonds_to_the_centre": [{"ligand": "H", "count": 1, "distances_Å": {"In–H": 1.714}, "bond_order": 0.91, "relaxed_force_constant_N_per_m": 194, "ligand's_intrinsic_charge_e": -0.18}, {"ligand": "H", "count": 1, "distances_Å": {"In–H": 1.704}, "bond_order": 0.93, "relaxed_force_constant_N_per_m": 203, "ligand's_intrinsic_charge_e": -0.17}, {"ligand": "OMe", "count": 1, "distances_Å": {"In–O": 1.988}, "bond_order": 0.8, "relaxed_force_constant_N_per_m": 291, "ligand's_intrinsic_charge_e": -0.5}], "angles_degrees": {"H–In–H": [136], "H–In–O": [112]}, "centre's_charge_e": {"intrinsic": 0.85, "Bader": 1.32}, "dipole_moment_D": 1.66, "highest_filled_level_eV": -7.33, "orbital_gap_eV": 5.77, "zero_point_energy_kJ_per_mol": 138.8, "entropy_at_298_K_J_per_mol_K": 317, "strongest_harmonic_infrared_bands_[cm⁻¹,km/mol]": [[516, 192], [536, 106], [1127, 190], [1835, 110], [1878, 168]], "atoms_Å": "In 0.000 0.000 0.000; H -0.781 1.163 -0.989; H 1.089 0.029 1.310; C -1.363 -2.169 -1.555; O -0.486 -1.859 -0.511; H -2.221 -2.738 -1.176; H -0.860 -2.792 -2.304; H -1.760 -1.285 -2.076"}}, {"species": "InH2", "name": "indium dihydride", "formula": "H2In", "spin": "doublet", "⟨S²⟩_in_ωB97M-V": 0.753, "starts_relaxed": {"by the learned potential": 8, "by DFT, until clearly higher": 3}, "in_PBE0-D3(BJ)": {"bonds_to_the_centre": [{"ligand": "H", "count": 2, "distances_Å": {"In–H": 1.758}, "bond_order": 0.94, "relaxed_force_constant_N_per_m": 160, "ligand's_intrinsic_charge_e": -0.17}], "angles_degrees": {"H–In–H": [121]}, "centre's_charge_e": {"intrinsic": 0.35, "Bader": 0.72}, "centre's_intrinsic_spin_population": 0.8, "dipole_moment_D": 0.42, "highest_filled_level_eV": -5.42, "orbital_gap_eV": 2.86, "zero_point_energy_kJ_per_mol": 23.4, "entropy_at_298_K_J_per_mol_K": 234, "strongest_harmonic_infrared_bands_[cm⁻¹,km/mol]": [[605, 144], [1625, 130], [1686, 473]], "atoms_Å": "In 0.000 0.000 0.000; H 0.752 0.451 -1.524; H 0.871 -0.969 1.181"}}, {"species": "OMe", "name": "methoxyl radical", "formula": "CH3O", "smiles": "C[O]", "spin": "doublet", "⟨S²⟩_in_ωB97M-V": 0.754}], "run_times": ["search over shapes, conformers and spins, with the learned potential OrbMol-v2, 3 runs (3 to 8 atoms): 9 to 24 s each on 4 vCPUs (AMD EPYC).", "PBE0-D3(BJ) relaxations and vibrations, in the DFT code, 3 runs (3 to 8 atoms): 26 to 298 s each on 4 vCPUs (AMD EPYC).", "single points in four functionals, with PBE0's charges and bond orders, in the DFT code, 3 runs (3 to 8 atoms): 17 to 60 s each on 4 vCPUs (AMD EPYC).", "PBE0 single points without and with spin–orbit coupling, in the DFT code, 3 runs (3 to 8 atoms): 7 to 9 s each on 4 vCPUs (AMD EPYC).", "CCSD(T) in a triple-zeta basis, and MP2 in a quadruple-zeta one, in the DFT code (8 atoms): 19 s on 8 vCPUs (AMD EPYC).", "CCSD(T) in a triple-zeta basis, and MP2 in a quadruple-zeta one, in the DFT code, 2 runs (3 to 5 atoms): 16 to 17 s each on 4 vCPUs (AMD EPYC).", "PBE0-D3(BJ) single points of the two unrelaxed fragments, in the DFT code (3 atoms): 8 s on 4 vCPUs (AMD EPYC)."]}